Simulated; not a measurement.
{"series": "recombinative desorption, as the reaction changes (crystal: Ge; face: (001)-2×1; cover of the other sites: none; site: the two atoms of one dimer; top layers: with its top layer of Si)", "what_changes": "the reaction", "about": "These values are gathered from the members' own records, and the series may have further members that aren't given here. A pair of members is compared in the methods that have both. The methods disagree on it if two put it in opposite orders, each by more than any stated margin, and it's otherwise too close to tell if one is within that margin. Signs are counted likewise. A percentage is null where the mean size is within the margin. Agreement between methods doesn't show that they're right.", "quantities": [{"quantity": "the largest rise on the whole way from the reactants to the products, any desorption included, in eV", "methods_and_checks": ["Plane-wave PAW DFT on slabs in the DFT code, with no zero-point terms. A learned potential proposed the structures, r²SCAN+rVV10 converged them, and any other method is a single point on those. This sort of step missed our check against measurements. Against 6 measured barriers to the desorption of H₂ from Si, Ge and diamond, and of HCl and HBr from Ge, with zero-point terms added and the lowest of our mechanisms for each, r²SCAN+rVV10 was off by 0.33 eV on average (15% of their mean size), and too high in 4. On the same structures the error was 0.34 eV (15%) in HSE06-D3(BJ), 0.43 eV (19%) in rev-vdW-DF2, 0.49 eV (21%) in RPBE. Of 8 differences over 0.3 eV between those cases, r²SCAN+rVV10 had the right sign in 8, and was off by 0.63 eV (39%) on average. Most of the references rest on desorption peaks with an assumed prefactor, and are uncertain by about 15%. The largest misses, on diamond, are each for one mechanism. RPBE has no dispersion term, so can put a state that dispersion binds, as it does a large adsorbed molecule, far too high. The methods' agreement is therefore also counted without it."], "members": [{"member": "Cl* + H* → HCl(g), at the two atoms of one dimer (Si–Cl and Si–H)", "note": "No saddle was found.", "r²SCAN+rVV10": 2.95, "HSE06-D3(BJ)": 2.85, "rev-vdW-DF2": 2.62, "RPBE": 2.32}, {"member": "H* + H* → H₂(g), at the two atoms of one dimer (Si–H and Si–H)", "r²SCAN+rVV10": 2.48, "HSE06-D3(BJ)": 2.44, "rev-vdW-DF2": 2.27, "RPBE": 2.28}], "agreement": {"margin": 0.03, "all methods but RPBE": {"on_each_member's_sign": {"agree": 2, "disagree": 0}, "on_each_pair's_order": {"agree": 1, "disagree": 0}}, "all methods": {"on_each_member's_sign": {"agree": 2, "disagree": 0}, "on_each_pair's_order": {"agree": 1, "disagree": 0}}, "HSE06-D3(BJ) against r²SCAN+rVV10": {"on_each_member's_sign": {"agree": 2, "disagree": 0}, "on_each_pair's_order": {"agree": 1, "disagree": 0}, "mean_difference": -0.07, "mean_absolute_difference_as_percent_of_the_mean_size": 2.6, "mean_absolute_difference_in_changes_between_members_as_percent_of_their_mean_size": 12.8}, "rev-vdW-DF2 against r²SCAN+rVV10": {"on_each_member's_sign": {"agree": 2, "disagree": 0}, "on_each_pair's_order": {"agree": 1, "disagree": 0}, "mean_difference": -0.27, "mean_absolute_difference_as_percent_of_the_mean_size": 9.9, "mean_absolute_difference_in_changes_between_members_as_percent_of_their_mean_size": 25.5}, "RPBE against r²SCAN+rVV10": {"on_each_member's_sign": {"agree": 2, "disagree": 0}, "on_each_pair's_order": {"agree": 1, "disagree": 0}, "mean_difference": -0.415, "mean_absolute_difference_as_percent_of_the_mean_size": 15.3, "mean_absolute_difference_in_changes_between_members_as_percent_of_their_mean_size": 91.5}}}, {"quantity": "the reaction energy, in eV", "methods_and_checks": ["Plane-wave PAW DFT on slabs in the DFT code, with no zero-point terms. A learned potential proposed the structures, r²SCAN+rVV10 converged them, and any other method is a single point on those. This sort of step missed our check against measurements. Against 6 measured barriers to the desorption of H₂ from Si, Ge and diamond, and of HCl and HBr from Ge, with zero-point terms added and the lowest of our mechanisms for each, r²SCAN+rVV10 was off by 0.33 eV on average (15% of their mean size), and too high in 4. On the same structures the error was 0.34 eV (15%) in HSE06-D3(BJ), 0.43 eV (19%) in rev-vdW-DF2, 0.49 eV (21%) in RPBE. Of 8 differences over 0.3 eV between those cases, r²SCAN+rVV10 had the right sign in 8, and was off by 0.63 eV (39%) on average. Most of the references rest on desorption peaks with an assumed prefactor, and are uncertain by about 15%. The largest misses, on diamond, are each for one mechanism. RPBE has no dispersion term, so can put a state that dispersion binds, as it does a large adsorbed molecule, far too high. The methods' agreement is therefore also counted without it."], "members": [{"member": "Cl* + H* → HCl(g), at the two atoms of one dimer (Si–Cl and Si–H)", "r²SCAN+rVV10": 2.95, "HSE06-D3(BJ)": 2.85, "rev-vdW-DF2": 2.62, "RPBE": 2.32}, {"member": "H* + H* → H₂(g), at the two atoms of one dimer (Si–H and Si–H)", "r²SCAN+rVV10": 2.12, "HSE06-D3(BJ)": 2.05, "rev-vdW-DF2": 1.76, "RPBE": 1.64}], "agreement": {"margin": 0.03, "all methods but RPBE": {"on_each_member's_sign": {"agree": 2, "disagree": 0}, "on_each_pair's_order": {"agree": 1, "disagree": 0}}, "all methods": {"on_each_member's_sign": {"agree": 2, "disagree": 0}, "on_each_pair's_order": {"agree": 1, "disagree": 0}}, "HSE06-D3(BJ) against r²SCAN+rVV10": {"on_each_member's_sign": {"agree": 2, "disagree": 0}, "on_each_pair's_order": {"agree": 1, "disagree": 0}, "mean_difference": -0.085, "mean_absolute_difference_as_percent_of_the_mean_size": 3.4, "mean_absolute_difference_in_changes_between_members_as_percent_of_their_mean_size": 3.6}, "rev-vdW-DF2 against r²SCAN+rVV10": {"on_each_member's_sign": {"agree": 2, "disagree": 0}, "on_each_pair's_order": {"agree": 1, "disagree": 0}, "mean_difference": -0.345, "mean_absolute_difference_as_percent_of_the_mean_size": 13.6, "mean_absolute_difference_in_changes_between_members_as_percent_of_their_mean_size": 3.6}, "RPBE against r²SCAN+rVV10": {"on_each_member's_sign": {"agree": 2, "disagree": 0}, "on_each_pair's_order": {"agree": 1, "disagree": 0}, "mean_difference": -0.555, "mean_absolute_difference_as_percent_of_the_mean_size": 21.9, "mean_absolute_difference_in_changes_between_members_as_percent_of_their_mean_size": 18.1}}}]}